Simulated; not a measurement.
{"formula": "LaFeCoSi2", "space_group": "I-4m2", "property": "altermagnetism and spin splitting", "method": {"name": "r²SCAN", "program": "dft", "known_error": "Its classing of a given order agreed with a second analysis for all 137 antiferromagnets in our tests, so it is as sure as the calculated order and structure."}, "notes": ["In the calculated order, spins are opposed in all of the Co–Fe pairs at 2.85 Å and in none of the Co–Co pairs at 4.03 Å. The real crystal's pattern can be another.", "The remaining notes are on the crystal's structure and ground state.", "r²SCAN puts the magnetic metals Cr, Fe and Co too low in energy beside many of their compounds, so one that has been made can seem unstable, most of all where that element is among its competing phases.", "r²SCAN can give a metal moments that are too large, or that the real one lacks, and can choose the wrong order."], "values": {"is_altermagnet": false, "largest_spin_moment_within_a_sphere_μB": 1.41}, "structure": {"cell": {"a": 4.032, "c": 10.085}, "sites": [["La", "2a", 0, 0, 0], ["Fe", "2c", 0, 0.5, 0.25], ["Co", "2d", 0, 0.5, 0.75], ["Si", "4e", 0, 0, 0.359]], "relaxed_in": "r²SCAN", "starting_structure": "a calculated one from the Open Quantum Materials Database"}, "ground_state": {"method": "r²SCAN", "program": "dft", "energy_above_hull_meV_per_atom": 34, "magnetic_order": "antiferromagnetic"}, "notes_on_the_results": {"notes": ["It isn't an altermagnet, since a translation takes one spin's atoms to the other's, which makes the two spins' bands the same at every k-point. None of the orders that were searched is one."]}}